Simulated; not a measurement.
{"formula": "ZrCu2Zn", "space_group": "Fm-3m", "property": "surface energy and work function", "of": {"face": "(1 1 1)", "termination": "half a plane of Zn, with Cu at 0.89 Å beneath it as cut"}, "method": {"name": "r²SCAN on a slab", "program": "dft", "known_error": "In our r²SCAN tests, work functions were 0.2 eV too low on average and up to 0.7 (37 faces of 16 crystals), and five elements' mean surface energies within 21% of measurement; compounds' are untested."}, "notes": ["The surface stress is rough: in our test on one face of a metal, it went from 0.8 to 1.9 N/m with the mesh and the thickness.", "The cut leaves half of one plane on each side, and a face that ends in a whole plane can have very different values.", "The cut breaks 24.3 Cu–Zn (2.67 Å), 18.3 Cu–Cu (3.08 Å), 18.3 Zr–Zn (3.08 Å) and 12.2 Zr–Cu (2.67 Å) bonds per nm², for the two new faces together.", "The slab is bare and stoichiometric. A learned potential (PET-OMat) chose its cut and starting positions, from which r²SCAN relaxed it. A reconstruction may have been missed, and no other thickness was tried."], "structure": {"cell": {"a": 6.16}, "sites": [["Zr", "4a", 0, 0, 0], ["Cu", "8c", 0.25, 0.25, 0.25], ["Zn", "4b", 0.5, 0.5, 0.5]], "relaxed_in": "r²SCAN", "starting_structure": "a measured one from the Crystallography Open Database", "slab": {"atoms": 32, "thickness_A": 14.2, "surface_cell": {"a": 4.36, "b": 7.54, "gamma": 90.0}}}, "values": {"surface_energy_J_per_m2": 1.88, "work_function_eV": 4.69, "tensile_surface_stress_averaged_over_directions_N_per_m": 0.4, "outer_atoms_move_out_from_slab_middle_A": {"Zn": -0.31}}, "ground_state": {"method": "r²SCAN", "program": "dft", "energy_above_hull_meV_per_atom": 0, "magnetic_order": "none"}, "notes_on_the_results": {"notes": ["Another cut of this face gives 1.94 J/m², as the mean of its two sides."]}, "run_times": {"this_property": ["The learned potential PET-OMat, first guess at the structure, which DFT may not use (4 atoms): 8 s on 4 vCPUs (Intel Xeon).", "The learned potential PET-OMat, screening and relaxations of candidate slabs, 3 runs (at most 112 atoms): from 35 s (1 face) to 2.1 min (8 faces) on 16 vCPUs (AMD EPYC), summing to 3.4 min.", "r²SCAN relaxation in a fixed cell, 6 runs (cell with vacuum): from 19 s (16 atoms, 81 k-points, 5 steps) to 72 s (32 atoms, 45 k-points, 5 steps) on 16 vCPUs, summing to 4.5 min.", "r²SCAN single point, 7 runs: from 27 s (20 atoms, 169 k-points, cell with vacuum) to 86 s (32 atoms, 104 k-points, cell with vacuum) on 16 vCPUs (AMD EPYC), summing to 5.6 min.", "r²SCAN single point, 4 runs: from 22 s (4 atoms, 3,211 k-points) to 72 s (4 atoms, 3,510 k-points) on 4 vCPUs (AMD EPYC), summing to 3.0 min.", "Together these used 3.8 vCPU-hours.", "These runs were for 6 cuts of its faces together."]}}